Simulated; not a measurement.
{"formula": "BiOF", "space_group": "Pnma", "property": "band gap", "method": {"name": "HSE06, without phonons or spin–orbit coupling, but for the values that name the coupling", "program": "dft", "known_error": "In our tests on 56 compounds of Tl, Pb or Bi, HSE06 without spin–orbit coupling missed the measured gap by 0.5 eV on average, and was usually too wide."}, "notes": ["HSE06's band edges were sought on its k-mesh, at points where the ground state's bands lie at or near their edges, and where its own levels pointed to a narrower gap. So a place that symmetry doesn't fix is usually taken from those bands, and is only rough.", "The change that spin–orbit coupling makes to the gap is from HSE06 made self-consistent with it.", "In our tests on 16 gaps under 4 eV, HSE06 with the coupling was 0.2 eV narrower than measured on average, and it can be 1 eV narrower in an ionic crystal.", "Coordinates of k are in the reciprocal axes of the conventional cell."], "caution": "The crystal's structure or ground state is in some doubt; see the notes after the results.", "values": {"band_gap_eV": 4.57, "gap_type": "indirect", "valence_top_at": "near k = (0, 0.31, 0)", "conduction_bottom_at": "near k = (0.37, 0, 0.33)", "least_direct_gap_eV": 4.63, "least_direct_gap_at": "near k = (0.37, 0, 0.33)", "band_gap_with_spin_orbit_eV": 4.12, "least_direct_gap_with_spin_orbit_eV": 4.19}, "measured": ["Measured on BiOF (P4/nmm): band gap 3.93 eV (powder, diffuse reflectance).", "Measured on BiOF (matlockite (PbFCl) type, P4/nmm): band gap 3.6 eV.", "Measured on BiOF (P4/nmm): band gap 3.64 eV.", "Measured on BiOF (P4/nmm): band gap 3.4 eV.", "Measured on BiOF (P4/nmm): band gap 3.6 eV (approximate value)."], "structure": {"cell": {"a": 6.227, "b": 3.742, "c": 7.329}, "sites": [["Bi", "4c", 0.2194, 0.25, 0.0888], ["O", "4c", 0.3626, 0.25, 0.4353], ["F", "4c", 0.4519, 0.25, 0.8328]], "relaxed_in": "r²SCAN+rVV10", "starting_structure": "a calculated one from the Materials Project"}, "ground_state": {"method": "r²SCAN+rVV10", "program": "dft", "energy_above_hull_meV_per_atom": 14, "band_gap_eV": 3.85, "band_gap_with_spin_orbit_eV": 3.39, "magnetic_order": "none"}, "notes_on_the_results": {"notes": ["The remaining notes are on the crystal's structure and ground state.", "The crystal lies 14 meV per atom above another structure of this formula, a measured one (COD 1008842) in space group P4/nmm."]}, "run_times": {"this_property": ["HSE06 single point with band energies, 2 runs (12 atoms, 45 k-points): 7 s (bands at 3 k-points) and 16 s (bands at 9 k-points) on 16 vCPUs (AMD EPYC).", "HSE06+SOC single point with band energies (12 atoms, 45 k-points, bands at 3 k-points): 79 s on 16 vCPUs (AMD EPYC).", "Together these used 27 vCPU-minutes."]}}